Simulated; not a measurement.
{"formula": "Ag5TeO5", "space_group": "C2/m", "property": "orbital make-up of the electronic states", "method": {"name": "r²SCAN, with Löwdin's projections of the states", "program": "our DFT code", "known_error": "In our tests on 61 crystals, our DFT code and VASP agreed within 0.05 eV on a centre and 1 point on a share nine times in ten, but another choice of orbitals often changes a share by 10 to 60% of itself, and typically moves a centre by 0.1 eV, or by 0.3 for an early metal's d and 0.7 for a metal's p."}, "notes": ["Our DFT code projects the states on free atoms' orbitals, made orthogonal by Löwdin's method, and our own script averages over energy, so counts and shares are approximate.", "A shell's centre is the mean energy of the middle 80% of its filled states, over all its element's atoms, and its marks are the means around their 10% and 90% points. Its count includes its share of the bonds, so a formally empty shell has one too.", "What a shell has below the lowest energy that is counted, as in the 2s bands of N, O and F, is left out, so its count can be short.", "Energies are from the Fermi level, and states are counted down to −12 eV, or −17 for Te 5s. A shell may have gaps between its marks, so its centre is a mean and needn't be a level. Weight in a distant band can pull a mark far out, and the centre too.", "Densities of states are of both spins, and are converged to about 5%, except beside narrow peaks and in dips. Those at the Fermi level are averaged over about 0.1 eV, so beside a steep edge they take in its tail.", "These states are calculated without spin–orbit coupling, which would split Te 5p."], "caution": "Some of these results are doubtful; see the notes after them.", "structure": {"cell": {"a": 12.64, "b": 3.85, "c": 6.871, "beta": 102.19}, "sites": [["Ag", "2a", 0, 0, 0], ["Ag", "4i", 0.3048, 0, 0.6872], ["Ag", "4i", 0.3176, 0, 0.1111], ["Te", "2c", 0, 0, 0.5], ["O", "2d", 0, 0.5, 0.5], ["O", "4i", 0.0918, 0, 0.3059], ["O", "4i", 0.1254, 0, 0.7138]], "relaxed_in": "r²SCAN", "starting_structure": "a calculated one from the Alexandria database"}, "values": {"filled_shells": {"Ag 4d": {"electrons_per_atom": 9.8, "centre_eV": -3.5, "lower_mark_eV": -5.0, "upper_mark_eV": -2.0}, "Te 5s": {"electrons_per_atom": 0.7, "centre_eV": -11.13, "lower_mark_eV": -12.5, "upper_mark_eV": -5.3}, "Te 5p": {"electrons_per_atom": 1.2, "centre_eV": -7.16, "lower_mark_eV": -9.6, "upper_mark_eV": -3.6}, "O 2p": {"electrons_per_atom": 5.0, "centre_eV": -4.23, "lower_mark_eV": -7.2, "upper_mark_eV": -1.5}}, "states_at_the_fermi_level_per_eV_per_atom": 0.073, "mean_states_per_eV_per_atom_in_ranges_from_the_fermi_level": {"−1.5 to 0 eV": 0.32, "−0.3 to 0 eV": 0.088, "0 to 0.3 eV": 0.066, "0 to 1.5 eV": 0.1}, "shares_at_the_fermi_level_percent": {"O 2p": 24, "Ag 4d": 20, "Te 5s": 1, "Te 5p": 1, "the rest": 55}, "states_at_the_fermi_level_per_eV_per_atom_of_its_element": {"Ag 4d": 0.032, "Te 5s": 0.01, "Te 5p": 0.005, "O 2p": 0.038}}, "ground_state": {"method": "r²SCAN", "program": "our DFT code", "energy_above_hull_meV_per_atom": 62, "magnetic_order": "none"}, "notes_on_the_results": {"notes": ["Within 1.5 eV of the Fermi level the density of states, per eV and atom and averaged over about 0.1 eV, is highest (0.85) at −1.45 eV. Within 1.5 eV of the Fermi level it is lowest (0.054) at −0.80 eV.", "The rest of the states lies in shells that aren't named, such as most elements' outer s, or in no orbital, as between the atoms. At the Fermi level it is so large that the named shells are a poor description. Most metals' empty p shells aren't projected on, so their neighbours' counts and shares take in part of that weight."]}, "run_times": {"this_property": ["Our DFT code, r²SCAN single point with density of states (11 atoms, 600 k-points, 3,240-point k-mesh for the density of states): 60 s on 16 vCPUs (AMD EPYC)."]}}